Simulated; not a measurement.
{"formula": "Fr2IBr", "space_group": "R-3m", "property": "electric field gradients and quadrupole couplings", "method": {"name": "r²SCAN+rVV10", "program": "dft", "known_error": "In our tests on 74 crystals, 83 quadrupole couplings of various elements lay typically 10% from the measured ones, and within 25% four times in five, though small ones can be far off."}, "notes": ["The gradients are for atoms at rest. Vzz is the tensor's principal value of largest size. A coupling is the size of eQVzz/h, for the isotope's tabulated quadrupole moment Q (Stone, IAEA, INDC(NDS)-0833, 2021).", "Spin–orbit coupling is left out, which can move the gradients at and beside I. In our tests it moved some heavy elements' by next to nothing, and Bi's in Bi₂Se₃ by over half.", "We haven't compared a gradient at Fr with measurement, so the known error doesn't cover it.", "The remaining notes are on the crystal's structure and ground state.", "Nearly all the compounds of Fr from which the hull is built are copies of like elements' compounds, so a missing competing phase is likelier than usual.", "The gap of a halide in r²SCAN+rVV10 is typically 25 to 35% too narrow, by our tests.", "With spin–orbit coupling a gap in r²SCAN+rVV10 is usually too narrow, so it needn't be nearer the real one than the gap without."], "structure": {"cell": {"a": 5.366, "c": 26.287}, "sites": [["Fr", "6c", 0, 0, 0.2439], ["I", "3a", 0, 0, 0], ["Br", "3b", 0, 0, 0.5]], "relaxed_in": "r²SCAN+rVV10", "starting_structure": "a guess, made by putting other elements into another crystal's structure, with its cell estimated from like compounds, by learned potentials and a fit to DFT's volumes"}, "values": {"sites": {"Fr": {"Vzz_1e21_V_per_m2": 0.57, "asymmetry": 0.0}, "I": {"Vzz_1e21_V_per_m2": 1.51, "asymmetry": 0.0, "isotope": "127I", "quadrupole_coupling_size_MHz": 25.1, "highest_NQR_line_MHz": 7.53}, "Br": {"Vzz_1e21_V_per_m2": -0.74, "asymmetry": 0.0, "Vzz_axis": "along c", "isotope": "79Br", "quadrupole_coupling_size_MHz": 5.52, "highest_NQR_line_MHz": 2.76}}}, "ground_state": {"method": "r²SCAN+rVV10", "program": "dft", "energy_above_hull_meV_per_atom": 58, "magnetic_order": "none"}, "notes_on_the_results": {"notes": ["By Löwdin's projections, Br's p orbital along the axis of Vzz holds 1.93 electrons, and the two across it 1.93 each on average. These counts move charge from anions to cations, so they compare only between sites with like neighbours, and to about 0.03 electron. In our tests an imbalance of under 0.2 electron followed the gradient poorly."]}, "run_times": {"this_property": ["r²SCAN+rVV10 single point with electric field gradients (4 atoms, 196 k-points): 18 s on 4 vCPUs (Intel Xeon).", "r²SCAN+rVV10 single point (4 atoms, 196 k-points): 24 s on 4 vCPUs (Intel Xeon).", "Together these used 2.8 vCPU-minutes."]}}